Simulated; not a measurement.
{"formula": "Gd2V2O7", "space_group": "C2", "property": "surface energy and band edges", "of": {"face": "(2 0 -1)", "terminations": ["2 O, with O at 0.51 Å beneath it as cut", "O, with 2 O at 0.75 Å beneath it as cut"]}, "method": {"name": "r²SCAN+U (U = 1 eV on V) on a slab", "program": "dft"}, "notes": ["The cut breaks 7.6 Gd–O (2.32 to 2.34 Å) and 1.9 V–O (1.78 Å) bonds per nm², for the two new faces together.", "The slab's two sides differ, so its energy and stress are their means, and any pair of numbers is in the order of the terminations.", "In the slab, the orbitals that have a U started from the crystal's own filling. The free atoms were slightly shaken. The outer ions' other fillings weren't searched, and one may lie lower.", "The remaining notes are on the crystal's structure and ground state.", "The crystal's structure is within 0.1 Å of space group C2/m.", "In our tests on oxides, the gap in r²SCAN with a U missed measured ones by 0.5 eV on average, and was about as often too wide as too narrow.", "r²SCAN+U can choose the wrong magnetic order, or give one to a crystal that really has none.", "With a U, an order of the d orbitals can distort a crystal far more than it really does."], "caution": "Some of these results are doubtful; see the notes after them.", "structure": {"cell": {"a": 6.91, "b": 9.417, "c": 5.131, "beta": 101.19}, "sites": [["Gd", "2a", 0, 0, 0], ["Gd", "2a", 0, 0.3843, 0], ["V", "4c", 0.236, 0.6909, 0.4077], ["O", "2b", 0, 0.6897, 0.5], ["O", "4c", 0.0931, 0.1941, 0.2782], ["O", "4c", 0.2339, 0.5359, 0.2084], ["O", "4c", 0.236, 0.8526, 0.2179]], "relaxed_in": "r²SCAN+U (U = 1 eV on V)", "starting_structure": "a calculated one from the Alexandria database", "slab": {"atoms": 44, "thickness_A": 12.4, "surface_cell": {"a": 7.32, "b": 7.32, "gamma": 80.1}}}, "values": {"mean_surface_energy_J_per_m2": null, "ionisation_energy_eV": null, "electron_affinity_eV": null}, "ground_state": {"method": "r²SCAN+U", "program": "dft", "energy_above_hull_meV_per_atom": 114, "magnetic_order": "ferrimagnetic", "kind_of_order_is_decided_in_this_method": false}, "notes_on_the_results": {"notes": ["Those differ slightly, which adds to the error of any difference between the runs, and can by itself fail a check.", "The slab, or the cell that it's set against, may not have kept the crystal's state of spins and orbitals, since the slab has under a quarter of that cell's gap. So its figures are unreliable, and none is given as a value.", "The slab is bare and stoichiometric. A learned potential (PET-OMat, with Tb for Gd) chose its cut and starting positions, from which r²SCAN+U relaxed it, with its middle held.", "The remaining notes are on the crystal's structure and ground state.", "The crystal's relaxation began in space group C2/m with 11 atoms in the primitive cell, and didn't keep that symmetry.", "Another structure of this formula, one from the Materials Project in space group Fd-3m, lies 53 meV per atom below the crystal.", "The magnetic order is undecided, since the lowest states are too close to rank with confidence.", "The gap depends on the order: in r²SCAN+U and on the same k-points, another state, with opposed spins and no net moment, has a gap that is 0.16 eV wider."], "on_the_method": {"known_error": "None applies, since it gives no value."}}, "run_times": {"this_property": ["The learned potential PET-OMat, first guess at the structure, which DFT may not use (11 atoms): 9 s on 4 vCPUs (AMD EPYC).", "The learned potential PET-OMat, screening and relaxations of candidate slabs, 5 runs (at most 96 atoms): from 1.8 min (1 face) to 7.7 min (14 faces) on 16 vCPUs, summing to 17 min.", "r²SCAN+U single point (44 atoms, 25 k-points, spin-polarised, cell with vacuum): 11 min on 32 vCPUs (Intel Xeon).", "r²SCAN+U single point, 26 runs (spin-polarised): from 13 s (11 atoms, 175 k-points) to 15 min (110 atoms, 15 k-points, cell with vacuum) on 16 vCPUs (AMD EPYC), summing to 95 min.", "r²SCAN+U relaxation in a fixed cell, 11 runs (spin-polarised): from 61 s (11 atoms, 176 k-points, 10 steps) to 24 min (88 atoms, 8 k-points, cell with vacuum, 9 steps) on 16 vCPUs (AMD EPYC), summing to 70 min.", "r²SCAN+U single point with band energies (44 atoms, 25 k-points, bands at 38 k-points, spin-polarised, cell with vacuum): 9.1 min on 16 vCPUs (Intel Xeon).", "r²SCAN+U single point with band energies, 2 runs (11 atoms, bands at 1 k-point, spin-polarised): 20 s (48 k-points) and 41 s (135 k-points) on 4 vCPUs (AMD EPYC).", "HSE06 single point with band energies (11 atoms, 48 k-points, bands at 6 k-points, spin-polarised): 30 s on 16 vCPUs (AMD EPYC).", "HSE06 single point (33 atoms, 9 k-points, spin-polarised, cell with vacuum): 46 min on 16 vCPUs (AMD EPYC).", "Together these used 69 vCPU-hours.", "These runs were for 9 cuts of its faces together."]}}